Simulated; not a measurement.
{"formula": "C7H11KO9S", "space_group": "P-1", "property": "refractive index and optical absorption", "method": {"name": "r²SCAN+rVV10 by independent particles, moved to HSE06's gap, without excitons, local fields, phonons or spin–orbit coupling", "program": "dft", "known_error": "In our tests on 54 crystals with direct gaps over 1.2 eV, it missed the refractive index measured below the gap by 3% on average, while Abbe numbers were about a quarter too high, and absorption near the edge was often only half the measured."}, "notes": ["Local fields, which are strong in a molecule or a molecular ion, would lower the index most along its bonds, and can halve the birefringence, though they hardly changed a carbonate's.", "Coordinates of k are in the reciprocal axes of the conventional cell.", "The remaining notes are on the crystal's structure and ground state.", "The gap in r²SCAN+rVV10 is typically 20 to 30% too narrow, by our tests."], "caution": "Some of these results are doubtful; see the notes after them.", "structure": {"cell": {"a": 7.051, "b": 7.157, "c": 11.716, "alpha": 85.54, "beta": 81.96, "gamma": 72.29}, "sites": [["K", "2i", 0.2234, 0.0622, 0.0978], ["H", "2i", 0.1514, 0.8019, 0.6536], ["H", "2i", 0.2154, 0.2413, 0.616], ["H", "2i", 0.1837, 0.7357, 0.9451], ["H", "2i", 0.2203, 0.6167, 0.8346], ["H", "2i", 0.3982, 0.5731, 0.2294], ["H", "2i", 0.3651, 0.1074, 0.7789], ["H", "2i", 0.4204, 0.0985, 0.3465], ["H", "2i", 0.3669, 0.8889, 0.8049], ["H", "2i", 0.3797, 0.3188, 0.9163], ["H", "2i", 0.5083, 0.6296, 0.4122], ["H", "2i", 0.4406, 0.3552, 0.0306], ["C", "2i", 0.0035, 0.7608, 0.4923], ["C", "2i", 0.0571, 0.2693, 0.6113], ["C", "2i", 0.0838, 0.6652, 0.2946], ["C", "2i", 0.1433, 0.1713, 0.4068], ["C", "2i", 0.2098, 0.7258, 0.5005], ["C", "2i", 0.2886, 0.6278, 0.3029], ["C", "2i", 0.3507, 0.6589, 0.4044], ["O", "2i", 0.0105, 0.8064, 0.0871], ["O", "2i", 0.0901, 0.1399, 0.3154], ["O", "2i", 0.143, 0.453, 0.1152], ["O", "2i", 0.2025, 0.3743, 0.8072], ["O", "2i", 0.2322, 0.7363, 0.8632], ["O", "2i", 0.2744, 0.7535, 0.5975], ["O", "2i", 0.3307, 0.1462, 0.4202], ["O", "2i", 0.4522, 0.9729, 0.7754], ["O", "2i", 0.488, 0.2735, 0.9644], ["S", "2i", 0.0064, 0.6336, 0.1627]], "relaxed_in": "r²SCAN+rVV10", "starting_structure": "a measured one from the Crystallography Open Database"}, "values": {"refractive_index_at_long_wavelengths": 1.68, "electronic_permittivity": 2.82, "refractive_index_at_589_nm": 1.72, "refractive_index_at_589_nm_by_polarisation": {"at 20° from b": 1.52, "nearly perpendicular to the bc plane": 1.77, "at 16° from c": 1.85}, "birefringence_at_long_wavelengths": 0.288, "birefringence_at_589_nm": 0.328, "abbe_number": 24, "onset_of_direct_absorption_at_1_per_μm_eV": 4.29, "onset_above_band_gap_eV": 0.04, "onset_of_direct_absorption_at_10_per_μm_eV": 4.29, "direct_absorption_at_589_nm_per_μm": 0, "efficiency_of_an_ideal_solar_cell_0.5_μm_thick_by_direct_absorption_percent": 0.0}, "ground_state": {"method": "r²SCAN+rVV10", "program": "dft", "energy_above_hull_meV_per_atom": 108, "magnetic_order": "none"}, "notes_on_the_results": {"notes": ["Every transition is moved up by 0.82 eV, which makes the least direct gap 4.29 eV, as in HSE06. The band gap in HSE06 is 4.25 eV, and without phonons nothing is absorbed between the two.", "The transition across r²SCAN+rVV10's least direct gap, at the zone-boundary point k = (0.5, 0.5, 0), is weak: its Kane energy 2|p|²/m is 0.67 eV, as a mean over polarisations. The first transition at that point whose mean Kane energy is 1 eV or more lies 0.95 eV higher. But absorption is strong just above that gap, so the transition across the least direct gap doesn't describe the edge.", "Some polarisation reaches 1 per μm at 4.29 eV, but from 4.83 to 5.06 eV none does, and only at 5.28 eV do they all. The first polarisation lies nearly perpendicular to the bc plane and the last at 17° from b, 85° apart. In between, the strongest absorption falls back to 0.00 per μm, at 4.93 eV.", "Up to 11 eV, the mean ε₂, smoothed, has 5 peaks, of which the lowest in energy and the most prominent are 1.6 at 4.4 eV, 4.1 at 5.4 eV, 1.6 at 6.5 eV and 1.3 at 8.9 eV.", "A weaker band lies below the main absorption, and the onset at 1 per μm may be either's.", "The onsets share the error of HSE06's gap. In our tests on crystals other than halides to which it gave 4 to 6 eV, HSE06 missed 14 measured band gaps by 0.4 eV on average, nearly always too narrow, and 28 edges of absorption by as much, either way.", "The remaining notes are on the crystal's structure and ground state.", "Its volume ends 8% smaller than in the measured structure from which it began."]}, "run_times": {"this_property": ["HSE06 single point with band energies (58 atoms, 12 k-points, bands at 6 k-points): 57 s on 16 vCPUs (AMD EPYC).", "r²SCAN+rVV10 single point with independent-particle optics, 2 runs (58 atoms, 32 k-points): 30 s (1 k-point for the optics, 81 empty bands) and 8.0 min (137 empty bands) on 16 vCPUs (AMD EPYC).", "Together these used 2.5 vCPU-hours."]}}